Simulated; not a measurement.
{"material": "amorphous SiO₂/largely crystalline HfO₂ with an oxide layer of 50% Lu and 50% Yb", "family": "dipole layers between amorphous silica and largely crystalline hafnia", "design": {"dopant": "Lu", "codopant": "Yb", "share": 50}, "added_cations_1e14_per_cm2": {"Lu": 3.63, "Yb": 3.63}, "method": "Learned potentials made this structure. NEP89 quenched the two films, and PET-MAD relaxed them, and then, with every mass set to 25 u, melted the middle of the stack at 5000 K, held it at 3200 K for 4.5 ps, cooled it to 1400 K in 9 ps and then to 100 K, and relaxed it. r²SCAN in VASP at 420 eV (PAW, Γ point, dipole correction) then relaxed it for up to 12 steps, towards 0.12 eV/Å. Atoms tagged 0 stayed where the potentials put them, and those tagged 2 moved as one body. A threshold shift is the vacuum step of a blank, which is the same stack with a layer of HfO₂, less this stack's. The learned potential is poor for open 4f shells, so it melted Lu in place of Yb, and only the DFT relaxation tells the two apart. There Yb is trivalent, with its 4f electrons held in the core, so their levels are left out of the gap. Our DFT code has no PAW file of Eu, Gd or Yb with 4f in the core, so VASP calculated these cells. The undoped ones are our DFT code's.", "check_against_measurements": "This method missed its check: for six elements, differences between mean shifts were 0.32 V off, where 0.25 was allowed and predicting no change gives 0.44. That supports a large change's direction, and not its size. The other quantities are unchecked. No measured shift was compared for Lu. No measured shift was compared for Yb.", "limits": "There is no silicon channel, gate metal or fixed charge, and the layer was put at the interface by hand. The potentials have no explicit long-range electrostatics. PET-MAD's energies favour large dipoles more than r²SCAN's do, so it probably exaggerates differences between layers. The slab's free faces can set its gap. The melt's height is fixed by an assumed volume for each oxide, which the added thickness mostly repeats.", "note": "This is one small glass. Its step scatters from glass to glass by 0.6 to 1.2 V, depending on the layer, so only the mean of many is a prediction. A state's shares are of its weight inside VASP's PAW spheres, and another division would give other shares.", "zero_of_the_shifts": "The blank only adds HfO₂ to HfO₂, which should shift nothing, yet its vacuum step lies 0.26 ± 0.05 V from that of the stack with no layer, for an unknown cause. So the zero of these shifts is unsure by about that much, and those from the blank were mostly more negative than the measured ones.", "threshold_shift_of_all_cells_V": {"mean": -0.288, "standard_error": 0.083, "cells": 128, "mean_from_the_stack_with_no_layer": -0.023}, "r2SCAN": {"vacuum_step_hafnia_less_silica_eV": -0.949, "slab_gap_eV": 4.529, "highest_filled_state_shares": {"Si": 0.0, "O": 0.95, "Hf": 0.05, "Lu": 0.0, "Yb": 0.0}, "lowest_empty_state_shares": {"Si": 0.01, "O": 0.2, "Hf": 0.65, "Lu": 0.09, "Yb": 0.05}, "threshold_shift_V": -0.595, "largest_force_left_eV_per_angstrom": 1.671, "dopants": {"Lu": {"effective_coordination_number": 4.53, "oxygen_bond_angstrom": 2.142, "share_of_its_oxygens_on_Si": 0.58, "share_of_its_oxygens_on_Hf": 0.47}, "Yb": {"effective_coordination_number": 5.1, "oxygen_bond_angstrom": 2.204, "share_of_its_oxygens_on_Si": 0.55, "share_of_its_oxygens_on_Hf": 0.5}}, "Si_O_Si_bridges": 38, "oxygens_on_one_Si": 20, "O_O_bonds": 0}, "structure_from_the_learned_potentials": {"cell_angstrom": [10.5, 10.5, 29.0], "elements": "Si O Si Si Si O O O O Si O O Si O O O O O Si O O Si O O Si Si O Si O Si O O O O Si O O Si O Si O O O Si Si O Si Si Si O Si O O O Si O O O O O O O O Si O O O O O Si O O Hf O Hf O O O O O O Hf O O O Hf Hf O Hf O O Hf Hf Hf O O Hf O Hf O O Hf Hf Hf O Hf O O O Hf O O Hf Hf Hf O O O O O O Hf O O Hf O O O O O O O O O O Hf O O Hf Hf O O O O Lu Yb O O Yb Lu O Lu Yb O O Lu O O O O O O O Yb", "tags": "00001001110001000001110011011001110110111000011011000011100110111100100022121212221221212222211121112112212222112212212112211122222111111211111111111111111111111111", "positions_angstrom": [[8.664, 9.329, 6.256], [10.185, 8.838, 6.195], [7.684, 6.596, 6.109], [7.259, 2.282, 8.535], [8.031, 3.68, 15.294], [2.057, 10.131, 6.177], [5.978, 1.662, 7.741], [1.495, 8.311, 13.776], [3.822, 8.527, 12.52], [2.792, 2.396, 9.132], [9.453, 3.037, 5.262], [3.985, 9.291, 7.652], [4.941, 5.082, 6.282], [10.132, 0.267, 10.826], [10.035, 4.465, 7.511], [1.264, 8.725, 8.241], [8.048, 9.364, 7.776], [1.68, 3.224, 8.308], [7.469, 8.053, 8.576], [3.837, 0.631, 12.142], [3.275, 7.526, 9.404], [3.663, 9.722, 11.433], [6.226, 5.941, 5.766], [8.746, 0.332, 5.646], [5.326, 4.444, 9.275], [3.064, 5.084, 14.78], [8.416, 2.32, 7.42], [7.402, 1.738, 11.417], [3.592, 3.714, 13.999], [5.539, 1.998, 6.196], [4.389, 0.881, 5.925], [0.311, 6.234, 12.616], [0.586, 7.42, 10.35], [7.506, 1.34, 9.816], [3.386, 0.126, 6.967], [2.221, 2.278, 10.655], [0.567, 4.864, 10.038], [2.026, 5.938, 6.13], [8.11, 4.868, 16.473], [3.092, 7.965, 13.84], [6.825, 3.762, 9.035], [6.88, 1.986, 5.273], [7.811, 8.13, 5.508], [4.512, 8.522, 8.954], [0.859, 4.606, 8.425], [3.485, 3.056, 17.651], [0.093, 1.908, 14.982], [1.22, 8.806, 6.619], [10.394, 6.076, 11.0], [5.5, 5.148, 10.695], [9.922, 4.499, 5.882], [8.8, 5.603, 5.487], [1.813, 5.718, 7.731], [5.887, 7.891, 8.435], [0.078, 7.575, 13.546], [8.632, 2.812, 11.618], [6.787, 9.053, 16.161], [4.932, 5.23, 7.886], [3.539, 5.602, 5.664], [2.205, 9.488, 10.678], [6.091, 2.607, 11.807], [0.9, 5.006, 5.366], [4.78, 9.488, 10.241], [1.818, 8.26, 9.678], [7.954, 8.275, 10.076], [8.837, 5.805, 11.042], [4.967, 3.49, 5.972], [1.839, 7.519, 5.877], [7.545, 0.323, 12.17], [8.409, 1.913, 5.849], [7.998, 6.759, 7.724], [3.024, 1.074, 8.21], [6.225, 5.238, 22.212], [7.337, 3.488, 21.921], [1.884, 1.74, 18.029], [10.058, 10.486, 21.724], [9.586, 0.636, 15.07], [7.668, 1.739, 23.735], [6.034, 3.605, 18.018], [4.859, 1.735, 23.687], [10.057, 3.481, 21.72], [3.561, 10.485, 23.31], [8.767, 5.036, 19.337], [2.089, 10.484, 21.918], [7.339, 10.49, 21.922], [7.222, 8.7, 18.393], [0.974, 1.735, 22.201], [0.784, 10.375, 18.127], [0.975, 8.735, 22.203], [2.417, 8.736, 23.733], [2.416, 1.738, 23.727], [8.813, 3.485, 23.308], [0.975, 5.234, 22.202], [4.621, 3.354, 19.549], [8.551, 10.236, 17.767], [8.712, 8.753, 19.821], [6.226, 8.739, 22.21], [4.059, 5.119, 16.079], [4.551, 6.947, 19.621], [6.043, 5.278, 20.06], [4.809, 10.488, 21.727], [9.897, 6.953, 19.563], [7.123, 5.392, 18.249], [8.812, 10.488, 23.31], [7.67, 5.236, 23.738], [9.828, 0.018, 19.498], [10.111, 1.736, 23.68], [4.86, 5.237, 23.686], [2.088, 6.985, 21.92], [6.223, 1.738, 22.211], [8.524, 7.103, 17.874], [3.394, 8.765, 19.959], [3.562, 6.984, 23.312], [3.559, 3.485, 23.31], [4.53, 10.491, 19.654], [10.056, 6.984, 21.72], [4.859, 8.735, 23.683], [0.743, 1.714, 19.991], [2.416, 5.235, 23.732], [0.676, 6.91, 17.912], [3.723, 8.608, 15.17], [8.815, 6.986, 23.311], [7.669, 8.742, 23.737], [0.647, 5.314, 20.146], [10.139, 3.529, 19.656], [0.713, 8.617, 20.029], [4.808, 6.986, 21.727], [10.111, 5.233, 23.677], [4.808, 3.486, 21.728], [2.088, 3.487, 21.915], [10.111, 8.731, 23.679], [5.95, 7.027, 18.118], [8.848, 1.913, 19.247], [5.962, 1.714, 20.009], [3.388, 1.655, 19.669], [8.79, 9.54, 11.342], [3.285, 7.177, 18.001], [7.337, 6.989, 21.927], [4.84, 9.819, 16.263], [2.036, 8.669, 18.462], [3.335, 10.193, 17.77], [5.959, 8.725, 20.063], [0.856, 3.598, 18.078], [5.872, 10.398, 18.106], [0.22, 2.08, 11.525], [4.881, 3.082, 15.932], [7.102, 2.513, 15.939], [4.735, 1.041, 15.539], [10.137, 5.756, 16.321], [2.503, 5.167, 17.683], [3.242, 6.349, 13.797], [3.968, 2.642, 12.072], [7.192, 1.639, 18.004], [9.47, 8.576, 12.919], [1.248, 1.802, 16.129], [8.827, 9.388, 15.697], [7.436, 4.327, 13.952], [3.567, 5.102, 19.558], [4.187, 3.223, 9.471], [9.642, 3.298, 15.281], [9.891, 7.391, 15.046], [1.587, 5.181, 15.542], [0.687, 2.084, 13.49], [7.319, 4.61, 11.834]]}, "structure_after_r2SCAN": {"cell_angstrom": [10.5, 10.5, 29.0], "elements": "Si O Si Si Si O O O O Si O O Si O O O O O Si O O Si O O Si Si O Si O Si O O O O Si O O Si O Si O O O Si Si O Si Si Si O Si O O O Si O O O O O O O O Si O O O O O Si O O Hf O Hf O O O O O O Hf O O O Hf Hf O Hf O O Hf Hf Hf O O Hf O Hf O O Hf Hf Hf O Hf O O O Hf O O Hf Hf Hf O O O O O O Hf O O Hf O O O O O O O O O O Hf O O Hf Hf O O O O Lu Yb O O Yb Lu O Lu Yb O O Lu O O O O O O O Yb", "tags": "00001001110001000001110011011001110110111000011011000011100110111100100022121212221221212222211121112112212222112212212112211122222111111211111111111111111111111111", "positions_angstrom": [[8.664, 9.329, 6.256], [10.185, 8.838, 6.195], [7.684, 6.596, 6.109], [7.259, 2.282, 8.535], [8.454, 3.405, 15.035], [2.057, 10.131, 6.177], [5.978, 1.662, 7.741], [1.804, 8.128, 13.701], [4.05, 8.342, 12.336], [2.832, 2.409, 9.079], [9.453, 3.037, 5.262], [3.985, 9.291, 7.652], [4.941, 5.082, 6.282], [10.232, 0.139, 10.765], [10.035, 4.465, 7.511], [1.264, 8.725, 8.241], [8.048, 9.364, 7.776], [1.68, 3.224, 8.308], [7.469, 8.053, 8.576], [3.866, 0.48, 12.171], [3.292, 7.497, 9.379], [3.709, 9.62, 11.403], [6.226, 5.941, 5.766], [8.746, 0.332, 5.646], [5.334, 4.451, 9.264], [3.418, 4.905, 14.589], [8.416, 2.32, 7.42], [7.451, 1.606, 11.364], [3.89, 3.545, 13.793], [5.539, 1.998, 6.196], [4.389, 0.881, 5.925], [0.517, 6.109, 12.527], [0.568, 7.347, 10.27], [7.559, 1.286, 9.754], [3.386, 0.126, 6.967], [2.299, 2.196, 10.592], [0.566, 4.782, 10.026], [2.026, 5.938, 6.13], [8.507, 4.616, 16.169], [3.405, 7.786, 13.701], [6.84, 3.758, 9.057], [6.88, 1.986, 5.273], [7.811, 8.13, 5.508], [4.512, 8.522, 8.954], [0.859, 4.606, 8.425], [3.972, 2.792, 17.297], [0.586, 1.758, 14.646], [1.22, 8.806, 6.619], [10.436, 5.997, 10.977], [5.531, 5.16, 10.671], [9.922, 4.499, 5.882], [8.8, 5.603, 5.487], [1.813, 5.718, 7.731], [5.887, 7.891, 8.435], [0.371, 7.452, 13.448], [8.679, 2.677, 11.586], [7.184, 8.84, 15.761], [4.932, 5.23, 7.886], [3.539, 5.602, 5.664], [2.212, 9.367, 10.728], [6.12, 2.476, 11.707], [0.9, 5.006, 5.366], [4.784, 9.545, 10.173], [1.825, 8.205, 9.657], [8.007, 8.248, 10.066], [8.873, 5.792, 11.074], [4.967, 3.49, 5.972], [1.839, 7.519, 5.877], [7.618, 0.194, 12.124], [8.409, 1.913, 5.849], [7.998, 6.759, 7.724], [3.024, 1.074, 8.21], [6.746, 4.973, 21.81], [7.858, 3.223, 21.52], [2.401, 1.479, 17.636], [10.579, 10.22, 21.322], [10.138, 0.459, 14.704], [8.188, 1.474, 23.334], [6.515, 3.365, 17.665], [5.38, 1.47, 23.286], [10.578, 3.216, 21.318], [4.082, 10.22, 22.909], [9.319, 4.743, 18.933], [2.61, 10.219, 21.517], [7.86, 10.225, 21.52], [7.715, 8.435, 18.015], [1.494, 1.47, 21.799], [1.289, 10.111, 17.722], [1.496, 8.47, 21.802], [2.938, 8.471, 23.331], [2.937, 1.473, 23.325], [9.334, 3.22, 22.907], [1.496, 4.969, 21.8], [5.102, 3.097, 19.168], [9.05, 9.946, 17.353], [9.218, 8.52, 19.428], [6.747, 8.474, 21.808], [4.454, 4.901, 15.84], [5.055, 6.696, 19.236], [6.602, 5.046, 19.709], [5.33, 10.223, 21.326], [10.409, 6.701, 19.206], [7.622, 5.156, 17.933], [9.333, 10.222, 22.909], [8.19, 4.971, 23.336], [10.348, -0.239, 19.074], [10.632, 1.471, 23.278], [5.38, 4.972, 23.284], [2.608, 6.72, 21.518], [6.744, 1.473, 21.809], [8.983, 6.81, 17.597], [3.91, 8.53, 19.576], [4.082, 6.719, 22.91], [4.08, 3.22, 22.909], [5.018, 10.255, 19.273], [10.577, 6.719, 21.318], [5.38, 8.47, 23.281], [1.267, 1.436, 19.602], [2.937, 4.97, 23.33], [1.147, 6.668, 17.592], [4.116, 8.48, 14.95], [9.336, 6.72, 22.91], [8.19, 8.476, 23.335], [1.199, 5.043, 19.74], [10.667, 3.254, 19.269], [1.22, 8.376, 19.652], [5.329, 6.721, 21.325], [10.632, 4.968, 23.275], [5.329, 3.22, 21.326], [2.609, 3.222, 21.513], [10.632, 8.466, 23.278], [6.432, 6.774, 17.74], [9.392, 1.646, 18.803], [6.485, 1.45, 19.63], [3.91, 1.381, 19.302], [8.907, 9.456, 11.315], [3.715, 6.864, 17.729], [7.858, 6.724, 21.525], [5.319, 9.73, 15.91], [2.559, 8.436, 18.111], [3.831, 9.968, 17.42], [6.477, 8.462, 19.676], [1.356, 3.301, 17.704], [6.362, 10.133, 17.738], [0.248, 2.041, 11.28], [5.378, 2.926, 15.579], [7.593, 2.185, 15.646], [5.15, 0.938, 15.178], [10.516, 5.522, 16.071], [2.91, 4.884, 17.448], [3.577, 6.181, 13.615], [3.998, 2.435, 12.009], [7.665, 1.335, 17.649], [9.785, 8.517, 12.856], [1.78, 1.594, 15.739], [9.123, 9.267, 15.202], [7.687, 4.033, 13.787], [4.164, 4.782, 19.178], [4.211, 3.228, 9.41], [10.078, 3.1, 15.004], [10.185, 7.244, 14.92], [1.956, 4.978, 15.32], [1.111, 2.071, 13.134], [7.344, 4.483, 11.728]]}, "run_times": ["melt and quench of 2 cells with the learned potential PET-MAD, 64 runs (164 atoms): 2,031 to 5,452 s each on 4 vCPUs (AMD EPYC, Intel Xeon).", "r²SCAN relaxation in VASP, 128 runs (164 atoms): 2,058 to 8,592 s each on 16 vCPUs (AMD EPYC, Intel Xeon).", "HSE06 single point in VASP, 4 runs (164 atoms): 1,301 to 2,022 s each on 16 vCPUs (AMD EPYC, Intel Xeon)."]}